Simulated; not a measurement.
{"formula": "Mn2FeSi", "space_group": "F-43m", "property": "Bader charges", "method": {"name": "r²SCAN, with Bader's analysis of the density", "program": "our DFT code", "known_error": "In our tests on over 100 crystals, our DFT code's and VASP's mean charges of an element differed by 0.01 e in the median, and by about 0.3 e at most, in perchlorates, where our DFT code's match a calculation with all the electrons."}, "notes": ["Sites are numbered by element in the order of the structure's list, and are given only where an element's atoms differ by 0.05 e or more.", "A Bader charge is not an oxidation state: in a salt it's usually smaller, and in an alloy it also counts how the atoms share the space.", "Our own script averages the atoms' charges, and gives any maximum of the density on a bond between two like atoms of a non-metal or metalloid to those atoms.", "Electrons between the atoms, as in an electride, count as an atom's unless the density has a maximum there.", "The remaining notes are on the crystal's structure and ground state.", "r²SCAN puts the magnetic metals Cr, Fe and Co too low in energy beside many of their compounds, so one that has been made can seem unstable, most of all where that element is among its competing phases.", "r²SCAN can give a metal moments that are too large, or that the real one lacks, and can choose the wrong order."], "caution": "The crystal's structure or ground state is in some doubt; see the notes after the results.", "values": {"mean_charges_e": {"Mn": 0.26, "Fe": -0.25, "Si": -0.28}, "charges_of_unlike_sites_e": {"Mn1": 0.07, "Mn2": 0.46}, "mean_basin_volumes_Å3": {"Mn": 10.5, "Fe": 11.3, "Si": 12.9}}, "structure": {"cell": {"a": 5.653}, "sites": [["Mn", "4a", 0, 0, 0], ["Mn", "4c", 0.25, 0.25, 0.25], ["Fe", "4b", 0.5, 0.5, 0.5], ["Si", "4d", 0.75, 0.75, 0.75]], "relaxed_in": "r²SCAN", "starting_structure": "a calculated one from the Open Quantum Materials Database"}, "ground_state": {"method": "r²SCAN", "program": "our DFT code", "energy_above_hull_meV_per_atom": 53, "magnetic_order": "ferrimagnetic"}, "notes_on_the_results": {"notes": ["The remaining notes are on the crystal's structure and ground state.", "Learned potentials relaxed some other structures of this formula and put them higher, and DFT didn't calculate them, so one may still be lower."]}, "run_times": {"this_property": ["Our DFT code, r²SCAN single point with Bader charges (4 atoms, 17×17×17 k-mesh, spin-polarised): 43 s on 4 vCPUs (AMD EPYC)."]}}